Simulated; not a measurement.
{"formula": "ZnP2S6", "space_group": "C2/c", "property": "point defect", "of": {"defect": "F on S's site", "site": ["S", "8f", 0.1067, 0.0864, 0.5923]}, "method": {"name": "r²SCAN supercell at one k-point, searched from several starting structures in PBEsol, corrected for its size, and set against HSE06's band edges", "program": "VASP 6.6.1, with our DFT code for the band edges and the permittivity, and pydefect 0.10.1 for the correction"}, "notes": ["The remaining notes are on the crystal's structure and ground state.", "The gap in r²SCAN is typically 20 to 30% too narrow, by our tests."], "caution": "Some of these results are doubtful; see the notes after them.", "values": {"host_band_gap_eV": 3.04, "stable_charges": [1, -1], "transition_levels": [{"charges": "+1/-1", "above_valence_band_eV": 1.8, "below_conduction_band_eV": 1.25}], "formation_energy_with_fermi_level_at_valence_band_top_eV": {"+1": -0.62, "0": 1.4, "-1": 2.97}, "formation_energy_with_fermi_level_in_mid_gap_eV": 0.9, "growth_for_these_energies": {"favours_the_defect": "most", "chemical_potentials_from_elements_at_0_K_eV": {"F": -3.29, "S": -0.03}, "in_equilibrium_with": ["the phases into which the crystal would decompose, in its place", "solid P₂S₇ from the Materials Project", "solid P₄S₁₀ from the Materials Project", "solid PSF₃ (structure by analogy)"]}, "capture_of_a_carrier": {"charge_before": -1, "captures": "hole", "zero_phonon_line_eV": 1.56, "relaxation_energy_eV": 1.0, "mean_phonon_energy_meV": null, "huang_rhys_factor": null, "classical_barrier_to_nonradiative_capture_eV": null, "emission_peak_if_radiative_eV": 0.57, "emission_width_at_300_K_eV": 0.54}}, "structure": {"cell": {"a": 12.508, "b": 12.54, "c": 5.671, "beta": 116.63}, "sites": [["Zn", "4e", 0, 0.2132, 0.25], ["P", "8f", 0.219, 0.4152, 0.3005], ["S", "8f", 0.1067, 0.0864, 0.5923], ["S", "8f", 0.1299, 0.2854, 0.1034], ["S", "8f", 0.1515, 0.44, 0.5793]], "relaxed_in": "r²SCAN", "starting_structure": "a calculated one from the Alexandria database"}, "ground_state": {"method": "r²SCAN", "program": "our DFT code", "energy_above_hull_meV_per_atom": 45, "magnetic_order": "none"}, "notes_on_the_results": {"notes": ["Charges from +1 to −1 were calculated, in a supercell of 54 atoms whose images lie 11.2 Å apart. There, at one mean-value k-point, away from Γ, VASP relaxed 13 defect structures with PBEsol, and then, with r²SCAN, the best at each charge that the defect held. A relaxation stops, often at its first step in the second functional, once it is predicted to gain under 4 meV more in the first or 8 meV in the second, and that gain is counted. One that runs out of steps may have up to 50 meV left. The size correction (after Kumagai and Oba) uses a static permittivity of 7.5 to 10.8 by axis. Of three sites it is on the one that is lowest at a charge of +1, by 0.11 and 0.40 eV in PBEsol. Its other charges were started only there, and on another site its levels may differ.", "Aligned by the mean electrostatic potential, HSE06's valence-band top lies 0.44 eV below r²SCAN's, and its conduction-band bottom 0.26 eV above r²SCAN's, whose gap is 2.35 eV with the supercell's settings. Unless it is said below, a deep level stays put while those edges move, so its depth changes by that edge's shift.", "The level (+1/−1) takes more than one electron at once (negative U), and there the charge 0 lies 0.23 eV higher.", "At a charge of +1, it has 1 P at 1.57 Å, where S had 1 P at 1.98 Å and 1 Zn at 2.40 Å (of which 1 Zn is now 3.61 Å away), and lies 0.7 Å off the site, and one Zn atom has moved 0.9 Å away from the defect's site. At a charge of −1, it has 1 Zn at 1.87 Å, where S had 1 P at 1.98 Å and 1 Zn at 2.40 Å (of which 1 P is now 2.68 Å away), and lies 1.0 Å off the site.", "These energies put the crystal 45 meV per atom above its competing phases of other formulas, so it is taken as level with them, which narrows the chemical potentials' range or fixes them.", "At a charge of −1 the defect can capture a hole from the valence-band top, which frees 1.56 eV. The atoms then rearrange, by 12.3 amu^½ Å in mass-weighted distance, and give 1.00 eV to phonons, so the emission peaks at 0.57 eV. Of that relaxation, 0.10 eV is the correction for the cell's size, mostly for the ions' polarisation beyond it. The motion and its forces are only those within the cell. An atom moves by 1.5 Å or more, so that distance is too long if a like site lies nearer. By the forces that set off that motion, the phonons' mean energy is 16 meV, and so the Huang–Rhys factor is 63. That makes the band 0.30 eV wide at half its height in the cold, and 0.54 eV at 300 K. The two states' parabolas cross 0.08 eV up, which is the classical barrier to capture without light. Any error in HSE06's gap passes into these energies. This capture is at the level (0/−1), 1.56 eV above the valence-band top and 1.48 eV below the conduction-band bottom. That isn't among the levels above, since the state at a charge of 0 misses being stable by 0.23 eV where it comes nearest. In that state, with one unpaired electron and 52% of the atoms' spin on one P and one S, it has 1 P at 1.57 Å, where S had 1 P at 1.98 Å and 1 Zn at 2.40 Å (of which 1 Zn is now 3.58 Å away), and lies 0.7 Å off the site, and one Zn atom has moved 0.9 Å away from the defect's site. One pair of parabolas doesn't describe so long a move, so the phonons' energy, the Huang–Rhys factor and the barrier can't be trusted. In our tests in GaN, this method's emission peaks were 0.15 to 0.9 eV too low.", "F₂ is taken as no richer than at 1000 K and 1 bar, and all else is at 0 K. With the Fermi level less than 0.62 eV above the valence-band top, or less than 0.08 eV below the conduction-band bottom, its energy is below zero, so it would form until it had pushed the Fermi level back.", "Only the nearest neighbours are listed, so longer bonds may be left out. HSE06 often makes so wide a gap too narrow, by a few tenths of an eV or, in the widest, by over 2 eV, so levels may lie further from one edge or both than is given, and one just inside the true gap may be missed. The edges' error also passes into the formation energies of charged states, and of those with a shallow or localised carrier."], "on_the_method": {"known_error": "Twenty donors' levels were 0.15 eV from measured ones on average, but the seven deeper than 0.1 eV were 0.4 off and the worst 1.4; formation energies were 0.5 eV off for Schottky and Frenkel pairs, nearly all in halides, and a like calculation of neutral oxygen vacancies was 0.8 eV off."}}, "run_times": {"this_property": ["Our DFT code, r²SCAN single point (18 atoms, 24 k-points): 16 s on 4 vCPUs (Intel Xeon).", "Our DFT code, HSE06 single point with band energies (18 atoms, 24 k-points, bands at 3 k-points): 69 s on 16 vCPUs (AMD EPYC).", "Our DFT code, r²SCAN single point with band energies (18 atoms, 45 k-points, bands at 4 k-points): 18 s on 4 vCPUs (Intel Xeon).", "Our DFT code, r²SCAN DFPT Γ-point phonons, permittivity and Born charges with their ground state (18 atoms, 45 k-points, further k-points of its own for the field's response): 35 s on 16 vCPUs (AMD EPYC).", "pydefect, finite-size charge corrections, 13 runs: 1 to 3 s each on 4 vCPUs (AMD EPYC), summing to 26 s.", "Its runs, timed or not, include those on the perfect crystal, and any on an element, but not those behind its hull of competing phases."]}}